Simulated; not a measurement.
{"formula": "ZrSnS3", "space_group": "Pnma", "property": "point defect", "of": {"defect": "Nb on Zr's site"}, "method": {"name": "DD-RSH-CAM supercell at one k-point, with the atoms held where r²SCAN+rVV10 left them after a search in PBEsol, and corrected for its size", "program": "VASP 6.6.1, with our DFT code for the band gap and the permittivities, and pydefect 0.10.1 for the correction", "known_error": "Seventeen donors' levels were 0.19 eV from measured ones on average, but the six deeper than 0.1 eV were 0.4 off and the worst 1.7."}, "notes": ["Charges from +1 to −3 were calculated, in a supercell of 60 atoms whose images lie 10.0 Å apart. There, at one mean-value k-point, away from Γ, VASP relaxed 21 defect structures with PBEsol, and then, with r²SCAN+rVV10, the best at each charge that the defect held. A relaxation stops, often at its first step in the second functional, once it is predicted to gain under 4 meV more in the first or 8 meV in the second, and that gain is counted. One that runs out of steps may have up to 50 meV left. The size correction (after Kumagai and Oba) uses a static permittivity of 16 to 31 by axis.", "Each charge's spin was chosen at a k-point that splits degenerate levels, and in PBEsol unless another came close there, so a higher one may be the true one. Only the nearest neighbours are listed, so longer bonds may be left out.", "The remaining notes are on the crystal's structure and ground state.", "The gap in r²SCAN+rVV10 is typically 20 to 30% too narrow, by our tests."], "caution": "Some of these results are doubtful; see the notes after them.", "values": {"host_band_gap_eV": 1.64, "stable_charges": [1, 0, -1, -2], "transition_levels": [{"charges": "+1/0", "above_valence_band_eV": 0.81, "below_conduction_band_eV": 0.84}, {"charges": "0/-1", "above_valence_band_eV": 1.3, "below_conduction_band_eV": 0.34}, {"charges": "-1/-2", "above_valence_band_eV": 1.57, "below_conduction_band_eV": 0.08}]}, "structure": {"cell": {"a": 9.303, "b": 3.728, "c": 13.83}, "sites": [["Zr", "4c", 0.1622, 0.25, 0.0484], ["Sn", "4c", 0.0445, 0.25, 0.6715], ["S", "4c", 0.0113, 0.25, 0.8921], ["S", "4c", 0.1702, 0.25, 0.4928], ["S", "4c", 0.2719, 0.25, 0.2167]], "relaxed_in": "r²SCAN+rVV10", "starting_structure": "a measured one from the Crystallography Open Database"}, "ground_state": {"method": "r²SCAN+rVV10", "program": "our DFT code", "energy_above_hull_meV_per_atom": 0, "magnetic_order": "none"}, "notes_on_the_results": {"notes": ["VASP then ran DD-RSH-CAM on six of the defect's structures and on the perfect cell, with the atoms held. Those are the states that were stable in r²SCAN or might become so, with any other spin that lay lowest in PBEsol but that neither of the two could hold, and the hybrid hasn't tested any other charge. The valence-band top is the perfect cell's highest level, moved by r²SCAN's step from its k-point to the true top, and the gap of 1.6 eV is DD-RSH-CAM's by our DFT code. These values leave out spin–orbit coupling, which hardly changes the ground state's gap. DD-RSH-CAM's share of exact exchange falls from 100% at short range to 12% at long range, which is the inverse of the crystal's electronic permittivity, and is half way between at 0.4 Å. Where a band edge is made of d levels whose shell isn't full, DD-RSH-CAM's gap can be far too wide: by 1 to 3 eV in the monoxides from MnO to NiO (Liu et al., 2020, J. Phys.: Condens. Matter 32, 015502). In our tests it is 0.7 eV too wide in TiO₂, whose shell is empty, and in LiCoO₂, whose cobalt has no moment, it is 6.5 eV where HSE06 gives 4.2.", "As the Fermi level rises through the gap, the defect's charge goes from +1 to 0, then −1, then −2. (+1/0) lies 0.81 eV above the valence-band top and 0.84 eV below the conduction-band bottom. (0/−1) lies 1.30 eV above the valence-band top and 0.34 eV below the conduction-band bottom. (−1/−2) lies 1.57 eV above the valence-band top and 0.08 eV below the conduction-band bottom.", "Counting from the valence-band top, the study from r²SCAN+rVV10's energies, in HSE06's gap of 1.5 eV, has (+1/0) at 0.89 eV; (0/−1) at 1.20 eV; (−1/−2) at 1.41 eV. That puts (+1/0) 0.64 eV, (0/−1) 0.33 eV and (−1/−2) 0.12 eV below HSE06's conduction-band bottom.", "At a charge of +1, it has 6 S at 2.42 to 2.55 Å, where Zr had 6 S at 2.54 to 2.60 Å. At a charge of 0, with one unpaired electron and 85% of the atoms' spin on one Nb, it has 6 S at 2.45 to 2.58 Å, where Zr had 6 S at 2.54 to 2.60 Å. At a charge of −1, with two unpaired electrons and 79% of the atoms' spin on one Nb, it has 6 S at 2.53 to 2.57 Å, where Zr had 6 S at 2.54 to 2.60 Å. At a charge of −2, with three unpaired electrons and 74% of the atoms' spin on one Nb, it has 6 S at 2.54 to 2.62 Å, where Zr had 6 S at 2.54 to 2.60 Å.", "Where Nb has a partly filled d or f shell, its levels are less sure, since its structures and spins come from semilocal functionals, and a hybrid too can misplace such a shell. That near the conduction-band bottom, and at so high a charge, (−1/−2) may not lie in the gap at all, given the error of the correction for the cell's size."]}, "run_times": {"this_property": ["Our DFT code, r²SCAN DFPT permittivity and Born charges with their ground state (20 atoms, 60 k-points, further k-points of its own for the field's response): 95 s on 16 vCPUs (AMD EPYC).", "Our DFT code, RPA@r²SCAN dielectric matrix at one q-point with its ground state (20 atoms, 3 k-points, 2,001 empty bands, 150 eV screening cutoff): 86 s on 16 vCPUs (AMD EPYC).", "Our DFT code, DD-RSH-CAM single point (20 atoms, 32 k-points): 1.9 min on 32 vCPUs (AMD EPYC).", "Our DFT code, DD-RSH-CAM's screened stand-in single point with band energies (20 atoms, 32 k-points, bands at 3 k-points): 2.8 min on 32 vCPUs (AMD EPYC).", "Our DFT code, r²SCAN single point, 2 runs (20 atoms): 8 s (20 k-points) and 48 s (84 k-points) on 4 vCPUs.", "Our DFT code, r²SCAN single point with band energies (20 atoms, 20 k-points, bands at 93 k-points): 15 s on 16 vCPUs (AMD EPYC).", "Our DFT code, r²SCAN single point with band energies (20 atoms, 20 k-points, bands at 14 k-points): 28 s on 4 vCPUs (Intel Xeon).", "Our DFT code, HSE06 single point with band energies (20 atoms, 32 k-points, bands at 3 k-points): 2.9 min on 32 vCPUs (AMD EPYC).", "Our DFT code, r²SCAN single point with band energies (20 atoms, 48 k-points, bands at 4 k-points): 16 s on 4 vCPUs (AMD EPYC).", "Our DFT code, r²SCAN DFPT Γ-point phonons, permittivity and Born charges with their ground state (20 atoms, 60 k-points, further k-points of its own for the field's response): 2.4 min on 16 vCPUs (AMD EPYC).", "pydefect, finite-size charge corrections, 32 runs: 2 to 5 s each on 4 vCPUs (AMD EPYC), summing to 91 s.", "Its runs, timed or not, include those on the perfect crystal, and the semilocal search for the defect's structures."]}}